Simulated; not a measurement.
{"formula": "ZnSb2", "space_group": "P4_32_12", "property": "spin–orbit splittings at the band edges", "method": {"name": "r²SCAN with spin–orbit coupling", "program": "dft", "known_error": "In our tests on 11 semiconductors with no atom heavier than tellurium, r²SCAN's split-off energies were typically 5% under the measured ones (in Carrier and Wei, arXiv:cond-mat/0403409), while its gaps are usually too narrow, and its spin splittings have had only one test against measurement (Sakano et al., arXiv:1205.3005)."}, "notes": ["The bands, and so the gap, were made self-consistent with spin–orbit coupling, with no atom moved.", "Coordinates of k are in the reciprocal axes of the conventional cell.", "The remaining notes are on the crystal's structure and ground state.", "Without spin–orbit coupling, a narrow gap in r²SCAN+rVV10 of a compound of Sb, Te, Hg or Tl can be too wide as well as too narrow."], "structure": {"cell": {"a": 5.919, "c": 20.995}, "sites": [["Zn", "8b", 0.1472, 0.3481, 0.1971], ["Sb", "8b", 0.0192, 0.9818, 0.6262], ["Sb", "8b", 0.1609, 0.6718, 0.452]], "relaxed_in": "r²SCAN+rVV10", "starting_structure": "a guess, made by putting other elements into another crystal's structure, and relaxing or resizing it with learned potentials"}, "values": {"r²SCAN_gap_without_the_coupling_eV": 1.02, "r²SCAN_gap_with_the_coupling_eV": 0.93, "valence_top_at": "near k = (0.5, 0.5, 0.08)", "conduction_bottom_at": "near k = (0.18, 0.18, 0)", "valence_spin_splitting_meV": 25, "conduction_spin_splitting_meV": 12}, "ground_state": {"method": "r²SCAN+rVV10", "program": "dft", "energy_above_hull_meV_per_atom": 10, "magnetic_order": "none"}, "notes_on_the_results": {"notes": ["Without the coupling, neither edge is a threefold level that lies clear of the other bands, so no split-off energy is given.", "Spins at the valence edge: the next level's spin isn't opposed to the edge's. The edge and the nearest level with an opposed spin lie 25 meV apart. The edge lies 0.025 Å⁻¹ from M, where time reversal makes them meet, and 4.3 meV higher than the band there. At M the level is fourfold, or nearly, so no one linear coefficient describes it. In the directions that were tried, a step of 0.004 Å⁻¹ parts the two levels nearest the gap as an α of up to 0.14 eV Å would, which doesn't count.", "Spins at the conduction edge: the band's two branches lie 12 meV apart. The edge is a valley away from the k-points at which time reversal makes them meet, so it has no linear coefficient.", "The remaining notes are on the crystal's structure and ground state.", "The crystal lies 10 meV per atom above another structure of this formula, one built by analogy with a form of ZnAs₂, in space group P2_1/c."]}, "run_times": {"this_property": ["r²SCAN single point, 2 runs (24 atoms): 31 s (16 k-points) and 51 s (50 k-points) on 4 vCPUs (AMD EPYC).", "r²SCAN single point with band energies, 3 runs (24 atoms, 16 k-points): from 24 s (bands at 17 k-points) to 30 s (bands at 31 k-points) on 16 vCPUs (AMD EPYC), summing to 82 s.", "r²SCAN single point with band energies (24 atoms, 16 k-points, bands at 9 k-points): 51 s on 4 vCPUs (AMD EPYC).", "r²SCAN+SOC single point with band energies (24 atoms, 16 k-points, with a search for the band edges over many further k-points): 3.0 min on 16 vCPUs (AMD EPYC).", "Together these used 79 vCPU-minutes."]}}